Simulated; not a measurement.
{"formula": "Cs2LiNd(BO3)2", "space_group": "Pbcm", "property": "orbital make-up of the electronic states", "method": {"name": "r²SCAN, with Löwdin's projections of the states", "program": "our DFT code", "known_error": "In our tests on 61 crystals, our DFT code and VASP agreed within 0.05 eV on a centre and 1 point on a share nine times in ten, but another choice of orbitals often changes a share by 10 to 60% of itself, and typically moves a centre by 0.1 eV, or by 0.3 for an early metal's d and 0.7 for a metal's p."}, "notes": ["Our DFT code projects the states on free atoms' orbitals, made orthogonal by Löwdin's method, and our own script averages over energy, so counts and shares are approximate.", "A shell's centre is the mean energy of the middle 80% of its filled states, over all its element's atoms, and its marks are the means around their 10% and 90% points. Its count includes its share of the bonds, so a formally empty shell has one too.", "What a shell has below the lowest energy that is counted, as in the 2s bands of N, O and F, is left out, so its count can be short.", "Energies are from the valence-band top, and states are counted down to −12 eV, or −17 for Cs 5p. A shell may have gaps between its marks, so its centre is a mean and needn't be a level. Weight in a distant band can pull a mark far out, and the centre too.", "The shares of the highest filled and the lowest empty state are means over any states that are degenerate with them. Those within 0.3 eV can differ, since a flatter band nearby can outweigh that state.", "The rest of the states lies in shells that aren't named, such as most elements' outer s, or in no orbital, as between the atoms. Most metals' empty p shells aren't projected on, so their neighbours' counts and shares take in part of that weight.", "The empty d shell of Cs isn't projected on, so the other atoms' shares take in part of that weight.", "The d shell of Nd is wide enough to take in part of the neighbours' states, so its weight in the filled states can be too high.", "These states are calculated without spin–orbit coupling, which would split Cs 5p.", "The remaining notes are on the crystal's structure and ground state.", "Nd is calculated as trivalent, with its 4f electrons held in the core, so their moment and levels are left out. Its PAW file is pslibrary's, regenerated with an added f projector that was set by agreement with VASP.", "The gap in r²SCAN is usually too narrow, but the 4f levels that are left out, above all Pr's and Tb's, can really lie inside a wide gap, and make the real one narrower still."], "values": {"filled_shells": {"Cs 5p": {"electrons_per_atom": 5.9, "centre_eV": -6.79, "lower_mark_eV": -7.4, "upper_mark_eV": -5.3}, "Nd 5d": {"electrons_per_atom": 1.2, "centre_eV": -2.3, "lower_mark_eV": -5.2, "upper_mark_eV": -0.6}, "B 2p": {"electrons_per_atom": 1.1, "centre_eV": -3.6, "lower_mark_eV": -5.5, "upper_mark_eV": -3.0}, "O 2p": {"electrons_per_atom": 5.0, "centre_eV": -2.03, "lower_mark_eV": -4.7, "upper_mark_eV": -0.4}}, "shares_within_0.3_eV_of_the_valence_band_top_percent": {"O 2p": 95, "Nd 5d": 2, "the rest": 3}, "shares_within_0.3_eV_of_the_conduction_band_bottom_percent": {"Nd 5d": 71, "O 2p": 6, "B 2p": 1, "the rest": 22}, "shares_of_the_highest_filled_state_percent": {"O 2p": 95, "Nd 5d": 2, "the rest": 3}, "shares_of_the_lowest_empty_state_percent": {"Nd 5d": 77, "O 2p": 6, "B 2p": 1, "the rest": 16}}, "structure": {"cell": {"a": 7.223, "b": 9.976, "c": 10.338}, "sites": [["Cs", "8e", 0.2243, 0.0771, 0.0531], ["Li", "4d", 0.0519, 0.3381, 0.25], ["Nd", "4d", 0.3585, 0.7254, 0.25], ["B", "4c", 0.8084, 0.25, 0], ["B", "4d", 0.343, 0.4316, 0.25], ["O", "4c", 0.6158, 0.25, 0], ["O", "4d", 0.1892, 0.5134, 0.25], ["O", "4d", 0.3201, 0.294, 0.25], ["O", "4d", 0.4834, 0.9883, 0.25], ["O", "8e", 0.1018, 0.7118, 0.6112]], "relaxed_in": "r²SCAN", "starting_structure": "a measured one from the Crystallography Open Database"}, "ground_state": {"method": "r²SCAN", "program": "our DFT code", "energy_above_hull_meV_per_atom": 0, "magnetic_order_without_4f_moments": "none"}, "notes_on_the_results": {"notes": ["The highest energy at which Cs 5p holds most of the states is −6.15 eV, and the next band begins 0.65 eV above that."]}, "run_times": {"this_property": ["Our DFT code, r²SCAN single point with density of states (48 atoms, 36 k-points, 288-point k-mesh for the density of states): 2.0 min on 16 vCPUs (AMD EPYC)."]}}